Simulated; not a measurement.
{"material": "amorphous As₁₄Se₅₂Te₃₄", "family": "selector and phase-change alloys", "design": {"base": "Se", "second": "As", "second_percent": 14, "third": "Te", "third_percent": 34, "fourth": null, "fourth_percent": 0}, "nominal_atomic_percent": {"As": 14.0, "Se": 52.0, "Te": 34.0}, "method": "One cell of this glass. A learned potential (a NEP) made a melt of about 100 atoms at 1400 K. The DFT code then cooled it on r²SCAN+rVV10's own forces, from 1200 to 300 K at 14 K/ps under 0.3 GPa, at Γ, with large-core PAW datasets, a cutoff of 300 eV, a smearing of 0.15 eV, steps of 10 fs and a loose convergence of the electrons. It then relaxed the atoms and the volume at 0 K, with its usual datasets. One cell's values scatter about the glass's. The load was chosen to bring six trial glasses near their measured densities when a learned potential cooled them. So fast a quench leaves more disorder than a real glass has, and the composition may really crystallise or unmix. The DFT code calculated the cells in r²SCAN+rVV10 at Γ, without spin. A cell counts as relaxed if no force is over 0.15 eV/Å. A learned potential proposes how the ions follow a strain or a field, and directions in which it slides are pinned. That can leave one cell's modulus a fifth too high. The moduli are Voigt's averages, an upper bound. Neighbours are counted within 0.4 Å of the sum of their covalent radii but not across four-membered rings, and their means are over the atoms. The mean bond length averages each kind of bond's median. The formation energy is from the elements' crystals, in the same build and at the same cutoff but on their own k-meshes, with no correction. The electrons' responses are plain r²SCAN's. ε∞ and the Born charges are by perturbation theory, on a shifted 2×2×2 mesh. The spectrum is the DFT code's, of independent electrons on a 2×2×2 mesh, with the empty bands raised by HSE06's shift. Tauc's line is fitted where α is 100,000 to 400,000 per cm. The index is at 1550 nm, from that spectrum alone. The index leaves out the defects' absorption, below the Tauc gap or under 0.25 eV in r²SCAN. From that cut up to the foot of the range of Tauc's fit, or to 0.2 eV above the cut if that is higher, ε₂ is capped by a curve of Tauc's form, (1 − cut/E)², which is scaled to meet the spectrum there, so that ε₂ falls to zero with no step. That shape is a choice. The cut, and the share of ε₂ that the cap keeps, are the whole glass's. A nearly gapless cell's index can be a fifth from the others'. In plain r²SCAN this cell's gap is 0.85 eV at Γ, but 0.73 eV on the spectrum's mesh, so a gap at Γ overstates its band gap.", "check_against_measurements": "None of these values has been checked against measurements.", "atoms_in_the_cell": {"As": 14, "Se": 52, "Te": 34}, "density_g_per_cm3": 4.874, "youngs_modulus_gpa": null, "mean_coordination": 2.22, "mean_bond_length_angstrom": 2.535, "formation_energy_ev_per_atom": 0.058, "static_dielectric_constant": 17.04, "refractive_index": 3.329, "tauc_gap_ev": null, "bulk_modulus_gpa": null, "shear_modulus_gpa": null, "electronic_dielectric_constant": 10.883, "hse06_gap_between_levels_at_gamma_ev": 1.213, "failures": [], "structure_relaxed_by_dft": {"cubic_cell_side_angstrom": 14.789, "positions_angstrom": {"As": [[1.43, 9.699, 10.54], [3.256, 13.177, 2.881], [12.608, 3.638, 1.782], [7.092, 12.833, 9.973], [0.839, 5.081, 0.45], [3.711, 8.908, 11.011], [13.776, 1.671, 10.028], [5.915, 9.822, 1.682], [6.839, 14.361, 2.649], [9.043, 7.724, 7.383], [3.592, 5.238, 9.101], [12.072, 6.075, 5.667], [6.191, 3.273, 10.792], [10.142, 0.547, 11.582]], "Se": [[10.147, 4.999, 12.542], [14.101, 8.847, 4.812], [1.613, 4.682, 7.88], [3.603, 10.261, 1.131], [3.144, 9.863, 8.913], [1.549, 13.685, 8.344], [1.35, 1.267, 10.757], [11.921, 5.96, 1.733], [6.422, 14.612, 0.276], [13.69, 3.937, 10.806], [5.486, 12.529, 3.508], [7.107, 10.68, 8.879], [9.855, 7.934, 9.703], [13.928, 10.897, 7.546], [0.121, 3.807, 2.395], [10.112, 12.93, 11.932], [12.417, 11.816, 3.224], [4.916, 4.64, 4.134], [9.184, 8.589, 13.197], [5.776, 8.605, 4.621], [9.635, 1.326, 13.824], [7.047, 0.378, 7.438], [12.28, 0.11, 0.925], [5.186, 7.651, 6.68], [7.854, 12.25, 12.158], [4.376, 2.938, 9.299], [11.505, 8.095, 13.205], [14.23, 8.98, 1.173], [10.875, 9.2, 6.977], [13.359, 4.06, 5.82], [3.092, 1.758, 6.534], [2.057, 6.328, 4.33], [6.171, 11.585, 6.923], [13.437, 11.51, 13.116], [14.568, 6.725, 3.836], [2.48, 10.77, 5.689], [7.73, 4.582, 9.415], [3.201, 4.887, 0.862], [12.841, 3.799, 14.119], [5.654, 2.049, 0.388], [14.768, 7.793, 9.847], [3.248, 12.748, 0.468], [7.849, 13.173, 6.383], [9.894, 5.54, 6.729], [0.301, 3.292, 13.697], [14.313, 0.69, 6.928], [3.4, 0.786, 2.837], [10.645, 5.857, 3.699], [11.122, 13.758, 6.027], [5.81, 8.126, 14.668], [3.733, 2.101, 13.725], [7.355, 11.266, 0.486]], "Te": [[14.011, 13.528, 2.191], [8.868, 2.49, 4.869], [1.338, 14.057, 12.311], [11.906, 4.697, 9.058], [8.396, 6.41, 11.237], [10.548, 0.541, 2.845], [12.733, 0.197, 11.994], [5.858, 5.14, 6.451], [8.278, 3.463, 13.577], [8.888, 12.79, 2.136], [2.093, 0.434, 0.042], [3.022, 7.139, 2.091], [11.992, 10.107, 1.364], [0.672, 12.536, 6.17], [5.201, 5.204, 12.403], [4.584, 13.075, 10.728], [6.974, 5.4, 2.73], [12.184, 9.932, 11.512], [7.968, 6.848, 0.101], [1.106, 10.171, 3.544], [12.162, 1.635, 5.961], [3.905, 14.317, 7.596], [4.532, 11.005, 12.505], [9.707, 10.64, 5.082], [10.814, 2.313, 8.567], [10.677, 13.162, 8.438], [0.636, 10.246, 13.905], [8.498, 3.051, 2.195], [1.445, 0.92, 4.756], [13.205, 12.474, 9.443], [6.227, 1.966, 5.575], [2.606, 5.21, 11.561], [0.833, 7.095, 7.588], [8.319, 8.425, 4.193]]}}, "notes_on_the_results": {"why_null": "Values of tauc_gap_ev that aren't known to be sound are left out. Values of youngs_modulus_gpa, bulk_modulus_gpa and shear_modulus_gpa that aren't known to be sound are left out."}, "run_times": ["melt and quench on a learned NEP in LAMMPS, and an anneal on PET-MAD-S 1.6, of which only 4 hot melts are used here, 6 runs (100 atoms): 955 to 1,191 s each on 4 vCPUs (AMD EPYC).", "r²SCAN+rVV10 dynamics in the DFT code, for one of a quench's four stages, 16 runs (100 atoms): 163 to 266 s each on one H100.", "r²SCAN+rVV10 relaxation, 4 runs (100 atoms): 150 to 432 s each on 8 vCPUs (AMD EPYC, Intel Xeon).", "r²SCAN optical spectrum and HSE06 levels in the DFT code, 4 runs (100 atoms): 137 to 323 s each on 16 vCPUs (AMD EPYC, Intel Xeon).", "r²SCAN+rVV10 elastic constants in the DFT code, with the ions' moves proposed by the learned potential PET-MAD-S 1.6, 4 runs (100 atoms): 309 to 733 s each on 16 vCPUs (AMD EPYC, Intel Xeon).", "r²SCAN response to a field in the DFT code, 4 runs (100 atoms): 22 to 32 s each on one H100.", "r²SCAN+rVV10 force constants in the DFT code, along moves proposed by the learned potential PET-MAD-S 1.6, 4 runs (100 atoms): 139 to 375 s each on 16 vCPUs (AMD EPYC, Intel Xeon)."]}